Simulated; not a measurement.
{"formula": "Na3PS4", "space_group": "P-42_1c", "property": "relaxed structure and ground state", "method": {"name": "rVV10", "program": "VASP 6.6.1", "in_general": "The crystal is relaxed with density functional theory in VASP, a plane-wave PAW code, using rVV10, a nonlocal van der Waals functional, with spin. DFT starts from a learned potential's guess (PET-MAD or PET-OMat) where that lies near the starting structure, and from the starting structure too where the guess goes far. A few collinear magnetic orders are tried wherever a moment survives, and the relaxation keeps the starting symmetry unless such an order lowers it. All this is at 0 K, for perfectly ordered crystals, without zero-point energy, spin–orbit coupling or a Hubbard U. VASP gives the energies, forces and stresses, and our own optimiser moves the atoms and the cell, with the stress corrected for the finite cutoff."}, "values": {"volume_Å3_per_atom": 21.27, "density_g_per_cm3": 2.23, "formation_energy_eV_per_atom": -0.949, "band_gap_eV": 2.01, "least_direct_gap_eV": 2.01, "magnetic_order": "none"}, "structure": {"cell": {"a": 6.936, "c": 7.073}, "sites": [["Na", "2a", 0, 0, 0], ["Na", "4d", 0, 0.5, 0.0763], ["P", "2b", 0, 0, 0.5], ["S", "8e", 0.1546, 0.1921, 0.3316]], "relaxed_in": "rVV10", "starting_structure": "a measured one from the Crystallography Open Database", "before_relaxation": {"space_group": "P-42_1c", "cell": {"a": 6.959, "c": 7.083}, "sites": [["Na", "2a", 0, 0, 0], ["Na", "4d", 0, 0.5, 0.0719], ["P", "2b", 0, 0, 0.5], ["S", "8e", 0.1545, 0.1859, 0.3339]]}}, "measured": ["Measured at 300 K: a = 6.959 Å and c = 7.083 Å (Nishimura et al., Journal of Materials Chemistry A, 2017; COD 7229732). The relaxed volume is 0.8% smaller. In the measured cell, the relaxed fractional coordinates put every atom within 0.05 Å of its measured place."], "notes_on_the_results": {"notes": ["Relaxed Na₃PS₄: space group P-42_1c, 16 atoms in the primitive cell, 21.27 Å³ per atom, 2.23 g/cm³", "Neighbours: Na1 has 8 S (4 at 2.90 and 4 at 3.42 Å) [NaS₈ triangular dodecahedron]. Na2 has 6 S (2 at 2.82, 2 at 2.95 and 2 at 3.00 Å). P has 4 S at 2.08 Å. S has 1 P at 2.08 Å and 5 Na (4 at 2.82 to 3.00 and 1 at 3.42 Å). The shortest Na–Na distance is 3.51 Å and Na–P 3.51 Å.", "Formation energy: −0.949 eV per atom, from bcc Na (space group Im-3m), black P (space group Cmce; measured enthalpies usually start from red P or else from white P, which lies higher) and orthorhombic S₈ (space group Fddd).", "Magnetism: no moments survive from a start with parallel spins.", "Band gap (rVV10): 2.01 eV, direct, at Γ."]}, "run_times": {"this_calculation": ["VASP, rVV10 single point, 2 runs (16 atoms): 34 s (3×3×3 k-mesh, spin-polarised, light settings) and 35 s (54 k-points) on 32 vCPUs (AMD EPYC).", "The learned potential PET-OMat, finite-difference Hessian to precondition DFT's relaxation (16 atoms): 10 s on 4 vCPUs (AMD EPYC).", "VASP, rVV10 relaxation (16 atoms, 3×3×3 k-mesh, 4 steps): 92 s on 32 vCPUs (AMD EPYC).", "VASP, rVV10 single point with band energies (16 atoms, 36 k-points, bands at 45 k-points): 81 s on 32 vCPUs (AMD EPYC).", "Together these used 2.2 vCPU-hours."]}}